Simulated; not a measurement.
{"series": "Guests as interstitials at the (211) twin boundary of MoSi2 (C11b)", "what_changes": "the guest", "about": "These values are gathered from the members' own records, and the series may have further members that aren't given here. A pair of members is compared in the methods that have both. The methods disagree on it if two put it in opposite orders, each by more than any stated margin, and it's otherwise too close to tell if one is within that margin. Signs are counted likewise. A percentage is null where the mean size is within the margin. Agreement between methods doesn't show that they're right.", "quantities": [{"quantity": "segregation energy, in eV: the guest's lowest form at the boundary less its lowest in the bulk, so negative where it's bound", "methods_and_checks": ["r²SCAN relaxations, from a learned potential's search, with the other methods as single points on those structures, scaled to their own lattices. They're at 0 K, with one guest in a small periodic cell. A guest is kept to its named sort of site, in the bulk too, though it may prefer another. In our tests on 6 cases in conducting compounds, twice the area moved the lowest segregation energy by 0.03 eV on average (3% of the mean size, and at most 0.05 eV), and the change in the work of separation by 0.02 eV on average (2% of the mean size, and at most 0.03 eV). Harder searches on other potentials found a form over 0.05 eV lower, in the bulk or at the boundary, in 1 of 20 random cases, and on the faces in 1 of 20. The wider cells were of NiAl, RuAl and TiN, the searches were in those, ZrN and TaN, and neither had a silicide or an antisite. An added guest in a conducting compound has many forms. The perfect crystal's energy, from which a segregation energy counts, is corrected to a cell of 432 sites, by a method's own change there, or else by that of r²SCAN (or RPBE, for RPBE+D4). In MoSi2 and WSi2 a defect's energy can converge slowly with the cell's size. So a weak binding's sign may differ at a lower coverage. Too few measurements could be compared to pass or fail our segregation energies in conducting compounds. Against the only one, a loosely measured free energy in NiAl, r²SCAN bound the guest too strongly, by 438% of the measured size."], "members": [{"member": "H as an interstitial", "r²SCAN": -0.66, "PBEsol": -0.73, "RPBE": -0.68}, {"member": "B as an interstitial", "r²SCAN": -1.21, "PBEsol": -1.04, "RPBE": -1.15}, {"member": "N as an interstitial", "r²SCAN": -2.37, "PBEsol": -1.92, "RPBE": -1.96}, {"member": "O as an interstitial", "note": "In PBEsol, at the boundary, there's no value. Another form or spin state lies over 0.05 eV below r²SCAN's lowest there, in that method.", "r²SCAN": -2.13, "RPBE": -1.81}, {"member": "F as an interstitial", "r²SCAN": -2.9, "PBEsol": -2.96, "RPBE": -2.81}], "agreement": {"margin": 0.05, "all methods": {"on_each_member's_sign": {"agree": 5, "disagree": 0}, "on_each_pair's_order": {"agree": 10, "disagree": 0}}, "RPBE against r²SCAN": {"on_each_member's_sign": {"agree": 5, "disagree": 0}, "on_each_pair's_order": {"agree": 10, "disagree": 0}, "mean_difference": 0.172, "mean_absolute_difference_as_percent_of_the_mean_size": 9.7, "mean_absolute_difference_in_changes_between_members_as_percent_of_their_mean_size": 19.9}, "PBEsol against r²SCAN": {"on_each_member's_sign": {"agree": 4, "disagree": 0}, "on_each_pair's_order": {"agree": 6, "disagree": 0}, "mean_difference": 0.123, "mean_absolute_difference_as_percent_of_the_mean_size": 10.5, "mean_absolute_difference_in_changes_between_members_as_percent_of_their_mean_size": 22.7}}}, {"quantity": "change in the ideal work of separation, in eV for each guest, when the boundary is parted into two free faces, with the guest in its lowest form on or just under either face", "methods_and_checks": ["r²SCAN relaxations, from a learned potential's search, with the other methods as single points on those structures, scaled to their own lattices. They're at 0 K, with one guest in a small periodic cell. A guest is kept to its named sort of site, in the bulk too, though it may prefer another. In our tests on 6 cases in conducting compounds, twice the area moved the lowest segregation energy by 0.03 eV on average (3% of the mean size, and at most 0.05 eV), and the change in the work of separation by 0.02 eV on average (2% of the mean size, and at most 0.03 eV). Harder searches on other potentials found a form over 0.05 eV lower, in the bulk or at the boundary, in 1 of 20 random cases, and on the faces in 1 of 20. The wider cells were of NiAl, RuAl and TiN, the searches were in those, ZrN and TaN, and neither had a silicide or an antisite. An added guest in a conducting compound has many forms. Too few measurements could be compared to pass or fail our changes to cohesion in conducting compounds. r²SCAN had the right sign for 0 of 2 guests that mechanical tests find to strengthen NiAl's boundaries, or for 2 of 2 with the guest left where the cut finds it. No other compound was checked."], "members": [{"member": "H as an interstitial", "r²SCAN": -1.09, "PBEsol": -0.84, "RPBE": -0.94}, {"member": "B as an interstitial", "r²SCAN": -0.79, "PBEsol": -0.85, "RPBE": -0.74}, {"member": "N as an interstitial", "r²SCAN": -1.65, "PBEsol": -1.7, "RPBE": -1.66}, {"member": "O as an interstitial", "note": "In PBEsol, at the boundary, there's no value. Another form or spin state lies over 0.05 eV below r²SCAN's lowest there, in that method.", "r²SCAN": -2.83, "RPBE": -3.0}, {"member": "F as an interstitial", "r²SCAN": -3.64, "PBEsol": -3.6, "RPBE": -3.66}], "agreement": {"margin": 0.05, "all methods": {"on_each_member's_sign": {"agree": 5, "disagree": 0}, "on_each_pair's_order": {"agree": 9, "disagree": 0, "too_close_to_tell": 1}}, "RPBE against r²SCAN": {"on_each_member's_sign": {"agree": 5, "disagree": 0}, "on_each_pair's_order": {"agree": 10, "disagree": 0}, "mean_difference": 0.0, "mean_absolute_difference_as_percent_of_the_mean_size": 4.0, "mean_absolute_difference_in_changes_between_members_as_percent_of_their_mean_size": 9.5}, "PBEsol against r²SCAN": {"on_each_member's_sign": {"agree": 4, "disagree": 0}, "on_each_pair's_order": {"agree": 5, "disagree": 0, "too_close_to_tell": 1}, "mean_difference": 0.045, "mean_absolute_difference_as_percent_of_the_mean_size": 5.6, "mean_absolute_difference_in_changes_between_members_as_percent_of_their_mean_size": 11.2}}}]}